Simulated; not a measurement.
{"formula": "Ba3CaCo2O8", "space_group": "P-3m1", "property": "phonon spectrum", "method": {"name": "harmonic phonons by finite displacements in r²SCAN+U", "program": "Our DFT code for the forces and phonopy 4.13 for the interpolation, with our own scripts for the force constants and sums", "known_error": "In our tests of r²SCAN, 11 of 136 crystals with a measured structure had an imaginary mode, and in 7 crystals whose lowest mode was at 20i to 73i cm⁻¹, VASP's lay within 9 cm⁻¹ of it."}, "notes": ["The force constants are from frozen waves at 6 distinct wavevectors, on a superlattice that is at least 11 Å across.", "Its magnetic state has less symmetry than its space group, as has any distortion that comes with it, which can split modes, and where it makes two kinds of one named point, the softer is listed.", "The LO–TO splitting is from Born charges and ε∞ found by perturbation theory in our DFT code with PBEsol+U, on the crystal as relaxed in PBEsol+U, with a U of 3.32 eV on Co, so the longitudinal modes and the highest frequency are less sure than the rest.", "The optical frequencies at Γ are without the shift of the longitudinal modes.", "The zone's boundary is listed only where a wave doubles the cell.", "The dispersion's lines are in the reciprocal axes of the conventional cell, and run from Γ up to the wave that doubles the primitive cell. A point with * is interpolated, which is least sure for the lowest branches, and can make a real mode imaginary. At ζ = 0 the longitudinal modes have their shift for that direction. The moments make some equivalent directions unlike. Each line is only one of those, and its indices don't say which.", "A negative frequency is an imaginary one.", "The remaining notes are on the crystal's structure and ground state.", "In our tests on oxides, the gap in r²SCAN with a U missed measured ones by 0.5 eV on average, and was about as often too wide as too narrow.", "r²SCAN+U can choose the wrong magnetic order, or give one to a crystal that really has none."], "caution": "Some of these results are doubtful; see the notes after them.", "values": {"has_imaginary_modes": true, "most_imaginary_frequency_cm-1": -67, "most_imaginary_at": "A", "highest_frequency_cm-1": 819, "optical_frequencies_at_gamma_cm-1": [-65, -62, 23, 51, 53, 84, 84, 85, 85, 86, 95, 95, 97, 98, 142, 142, 148, 212, 231, 232, 270, 270, 276, 278, 288, 311, 311, 311, 312, 321, 359, 640, 640, 644, 644, 717, 744, 763, 777], "highest_longitudinal_frequency_at_gamma_cm-1": 806, "frequencies_at_zone_boundary_cm-1": {"A": [-67, -65, 26, 46, 46, 73, 73, 77, 77, 84, 93, 93, 95, 96, 96, 108, 125, 126, 127, 151, 231, 238, 239, 264, 264, 276, 278, 286, 302, 302, 320, 320, 326, 390, 638, 638, 645, 645, 738, 758, 764, 819], "L": [-46, 29, 53, 63, 67, 75, 78, 80, 82, 92, 98, 105, 106, 133, 140, 145, 156, 167, 171, 185, 192, 228, 236, 242, 265, 269, 274, 293, 303, 307, 315, 322, 336, 343, 640, 643, 670, 701, 712, 743, 768, 779], "M": [-34, -32, -14, 65, 68, 76, 77, 80, 86, 93, 97, 97, 100, 104, 127, 149, 159, 162, 175, 180, 186, 214, 241, 248, 263, 264, 281, 281, 302, 319, 326, 326, 348, 365, 641, 642, 662, 709, 718, 739, 759, 765]}, "dispersion_cm-1": {"(ζ, 0, 0)": {"ζ = 0": [-63, -55, 0, 0, 0, 23, 51, 53, 84, 84, 85, 86, 88, 95, 96, 99, 142, 142, 148, 151, 212, 231, 246, 270, 270, 278, 288, 311, 311, 311, 312, 315, 321, 359, 640, 640, 644, 700, 717, 744, 763, 777], "ζ = 1/4*": [-52, 28, 30, 37, 52, 57, 78, 80, 82, 85, 87, 92, 99, 102, 108, 133, 134, 141, 153, 167, 188, 237, 244, 260, 270, 274, 283, 293, 301, 313, 322, 323, 337, 361, 640, 643, 650, 709, 715, 741, 762, 772], "ζ = 1/2": [-33, -32, 11, 65, 68, 76, 77, 80, 86, 93, 97, 98, 101, 104, 127, 150, 160, 162, 176, 180, 187, 213, 242, 248, 263, 264, 281, 282, 300, 319, 326, 327, 347, 364, 640, 642, 663, 710, 719, 739, 760, 766]}, "(ζ, ζ, 0)": {"ζ = 0": [-64, -51, 0, 0, 0, 23, 51, 53, 84, 84, 85, 86, 90, 95, 96, 99, 142, 142, 147, 150, 212, 231, 245, 270, 270, 277, 288, 311, 311, 311, 312, 318, 322, 359, 640, 640, 644, 699, 718, 744, 763, 777], "ζ = 1/3*": [-35, -33, -33, 67, 70, 70, 86, 86, 87, 93, 98, 99, 121, 129, 146, 147, 162, 169, 169, 170, 170, 202, 248, 248, 265, 271, 271, 288, 311, 311, 316, 329, 357, 357, 642, 643, 666, 713, 713, 740, 762, 762], "ζ = 1/2": [-33, -32, 11, 65, 68, 76, 77, 80, 86, 93, 97, 98, 101, 104, 127, 150, 160, 162, 176, 180, 187, 213, 242, 248, 263, 264, 281, 282, 300, 319, 326, 327, 347, 364, 640, 642, 663, 710, 719, 739, 760, 766]}, "(0, 0, ζ)": {"ζ = 0": [-65, -62, 0, 0, 0, 23, 51, 53, 84, 84, 85, 85, 86, 95, 97, 98, 99, 142, 142, 190, 212, 231, 232, 270, 270, 276, 278, 300, 311, 311, 311, 312, 359, 371, 640, 640, 644, 644, 744, 746, 763, 806], "ζ = 1/4*": [-66, -64, 25, 29, 30, 62, 63, 65, 80, 80, 85, 89, 89, 96, 97, 101, 112, 135, 135, 173, 222, 234, 236, 266, 266, 278, 279, 294, 304, 305, 317, 317, 339, 383, 639, 639, 645, 645, 739, 754, 764, 813], "ζ = 1/2": [-67, -65, 26, 46, 46, 73, 73, 77, 77, 84, 93, 93, 95, 96, 96, 108, 125, 126, 127, 151, 231, 238, 239, 264, 264, 276, 278, 286, 302, 302, 320, 320, 326, 390, 638, 638, 645, 645, 738, 758, 764, 819]}}, "density_of_states": {"bin_width_cm-1": 50, "percent_of_modes": [4, 20, 14, 8, 6, 12, 12, 2, 0, 0, 0, 0, 5, 3, 6, 5, 0], "percent_imaginary": 3.9}, "mean_frequency_cm-1": null, "zero_point_energy_meV_per_atom": null, "vibrational_entropy_J_per_K_mol_atoms": null, "isochoric_heat_capacity_J_per_K_mol_atoms": null}, "structure": {"cell": {"a": 5.906, "c": 7.522}, "sites": [["Ba", "1a", 0, 0, 0], ["Ba", "2d", "1/3", "2/3", 0.3451], ["Ca", "1b", 0, 0, 0.5], ["Co", "2d", "1/3", "2/3", 0.787], ["O", "2d", "1/3", "2/3", 0.0186], ["O", "6i", 0.1719, 0.8281, 0.6918]], "relaxed_in": "r²SCAN+U (U = 2.3 eV on Co)", "starting_structure": "a calculated one from the Alexandria database"}, "ground_state": {"method": "r²SCAN+U", "program": "our DFT code", "energy_above_hull_meV_per_atom": 33, "magnetic_order": "antiferromagnetic"}, "notes_on_the_results": {"notes": ["There are imaginary modes at 6 of the 6 wavevectors that were calculated. The lowest calculated mode is 67i cm⁻¹ at A. It has 60% of its kinetic energy on O and 39% on Ba, and moves the atoms mostly perpendicular to c. O moves furthest. So the crystal would distort at 0 K, unless zero-point motion prevents it. Heat can make such a structure stable, which harmonic phonons can't show.", "The sums over the modes don't count as values, since they need every mode to be real. With every imaginary mode, which is 3.9% of all, taken as a real one of the same size, the sums over the zone give a mean frequency of 275 cm⁻¹, a zero-point energy of 51.2 meV per atom, and at 298 K an entropy of 29.7 and a heat capacity of 20.7 J/(K·mol of atoms). The lowest gap in the spectrum runs from 390 to 638 cm⁻¹.", "The forces are those of its calculated antiferromagnetic order at 0 K."]}, "run_times": {"this_property": ["Our DFT code, r²SCAN+U single point, 117 runs (spin-polarised): from 19 s (28 atoms, 64 k-points) to 86 s (56 atoms, 32 k-points) on 16 vCPUs (AMD EPYC), summing to 1.8 h.", "Our DFT code, PBEsol+U single point (28 atoms, 24 k-points, spin-polarised): 22 s on 4 vCPUs (AMD EPYC).", "Our DFT code, PBEsol+U single point (28 atoms, 90 k-points, spin-polarised): 20 s on 16 vCPUs (AMD EPYC).", "Our DFT code, PBEsol+U relaxation (28 atoms, 24 k-points, spin-polarised, 10 steps): 21 s on 16 vCPUs (AMD EPYC).", "Our DFT code, PBEsol+U single point with band energies, 2 runs (28 atoms, 90 k-points, spin-polarised): 33 s (bands at 35 k-points) and 45 s (bands at 73 k-points) on 16 vCPUs (AMD EPYC).", "Our DFT code, PBEsol+U DFPT permittivity and Born charges with their ground state (28 atoms, 60 k-points, further k-points of its own for the field's response, spin-polarised): 93 s on 16 vCPUs (AMD EPYC).", "phonopy, phonon spectrum and thermal properties from given force constants (14 atoms): 15 s on 4 vCPUs (Intel Xeon).", "phonopy, phonon density of states from given force constants (14 atoms): 6 s on 4 vCPUs (Intel Xeon).", "phonopy, phonon dispersion from given force constants (14 atoms): 1 s on 4 vCPUs (Intel Xeon).", "Together these used 30 vCPU-hours."]}}